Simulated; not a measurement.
{"formula": "KTlBi", "space_group": "C2/m", "property": "band gap", "method": {"name": "HSE06, without phonons or spin–orbit coupling, but for the values that name the coupling", "program": "dft", "known_error": "In our tests HSE06 closed several narrow gaps, of up to 0.3 eV, and an optical one of 0.75 eV. A zero can also be false where the real crystal has a lower symmetry."}, "structure": {"cell": {"a": 12.742, "b": 5.123, "c": 8.353, "beta": 128.91}, "sites": [["K", "4i", 0.0531, 0, 0.3035], ["Tl", "4i", 0.3382, 0, 0.9243], ["Bi", "4i", 0.339, 0, 0.3119]], "relaxed_in": "r²SCAN+rVV10", "starting_structure": "a calculated one from the Alexandria database"}, "values": {"band_gap_eV": 0.0, "band_gap_with_spin_orbit_eV": 0.0}, "ground_state": {"method": "r²SCAN+rVV10", "program": "dft", "energy_above_hull_meV_per_atom": 0, "band_gap_eV": 0.0, "band_gap_with_spin_orbit_eV": 0.0, "magnetic_order": "none"}, "notes_on_the_results": {"notes": ["When HSE06 is made self-consistent with spin–orbit coupling, there is still no gap."]}, "run_times": {"this_property": ["HSE06 single point with band energies (6 atoms, 72 k-points, bands at 11 k-points): 30 s on 16 vCPUs (Intel Xeon).", "r²SCAN+SOC single point with band energies (6 atoms, 144 k-points, with a search for the band edges over many further k-points): 17 s on 16 vCPUs (Intel Xeon).", "HSE06+SOC single point with band energies (6 atoms, 72 k-points, bands at 4 k-points): 2.1 min on 16 vCPUs (Intel Xeon).", "r²SCAN single point, 2 runs (6 atoms): 7 s (45 k-points) and 25 s (400 k-points) on 4 vCPUs (Intel Xeon).", "r²SCAN single point with band energies (6 atoms, 240 k-points, bands at 324 k-points): 17 s on 16 vCPUs (Intel Xeon).", "Together these used 53 vCPU-minutes."]}}